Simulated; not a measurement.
{"formula": "C2H6O", "space_group": "Pc", "property": "refractive index and optical absorption", "method": {"name": "r²SCAN+rVV10 by independent particles, moved to HSE06's gap, without excitons, local fields, phonons or spin–orbit coupling", "program": "dft", "known_error": "In our tests on three crystals of molecules or rare-gas atoms the refractive index was 6 to 9% too high, partly because their relaxed cells are denser than the measured ones."}, "notes": ["The onsets rest on HSE06's gap, which is too narrow in such crystals, and leave out excitons, which lower a real edge and so take back much of that error, or reverse it. In our two tests, that gap lay 0.3 and 0.4 eV above the measured edge of absorption.", "The remaining notes are on the crystal's structure and ground state.", "In a crystal of molecules, the gap in r²SCAN+rVV10 was typically 35 to 45% narrower than by G₀W₀ in our tests."], "structure": {"cell": {"a": 5.21, "b": 6.717, "c": 8.084, "beta": 104.67}, "sites": [["C", "2a", 0, 0.1932, 0], ["C", "2a", 0.2057, 0.2288, 0.9004], ["C", "2a", 0.5251, 0.2353, 0.5475], ["C", "2a", 0.5801, 0.2722, 0.3755], ["H", "2a", 0.0588, 0.0699, 0.0898], ["H", "2a", 0.1426, 0.3463, 0.8054], ["H", "2a", 0.2352, 0.0934, 0.8328], ["H", "2a", 0.3136, 0.211, 0.5329], ["H", "2a", 0.3959, 0.2716, 0.9859], ["H", "2a", 0.4596, 0.3962, 0.31], ["H", "2a", 0.585, 0.364, 0.6312], ["H", "2a", 0.5283, 0.1407, 0.2933], ["H", "2a", 0.6352, 0.1054, 0.6091], ["H", "2a", 0.8092, 0.1523, 0.913], ["H", "2a", 0.8933, 0.3342, 0.2876], ["H", "2a", 0.9301, 0.481, 0.0242], ["O", "2a", 0.8565, 0.3148, 0.4006], ["O", "2a", 0.9677, 0.3625, 0.0994]], "relaxed_in": "r²SCAN+rVV10", "starting_structure": "a measured one from the Crystallography Open Database"}, "values": {"refractive_index_at_long_wavelengths": 1.51, "electronic_permittivity": 2.27, "refractive_index_at_589_nm": 1.52, "refractive_index_at_589_nm_by_polarisation": {"at 25° from a": 1.51, "along b": 1.52, "at 11° from c": 1.52}, "birefringence_at_long_wavelengths": 0.016, "birefringence_at_589_nm": 0.016, "abbe_number": 78, "onset_of_direct_absorption_at_1_per_μm_eV": 7.98, "onset_above_band_gap_eV": 0.25, "onset_of_direct_absorption_at_10_per_μm_eV": 9.03, "direct_absorption_at_589_nm_per_μm": 0, "efficiency_of_an_ideal_solar_cell_0.5_μm_thick_by_direct_absorption_percent": 0.0}, "ground_state": {"method": "r²SCAN+rVV10", "program": "dft", "energy_above_hull_meV_per_atom": 95, "magnetic_order": "none"}, "notes_on_the_results": {"notes": ["Every transition is moved up by 1.27 eV, which makes the least direct gap 7.77 eV, as in HSE06. The band gap in HSE06 is 7.73 eV, and without phonons nothing is absorbed between the two.", "The transition across r²SCAN+rVV10's least direct gap, at Γ, is weak: its Kane energy 2|p|²/m is 0.05 eV, as a mean over polarisations. The first transition at that point whose mean Kane energy is 1 eV or more lies 1.55 eV higher.", "Some polarisation reaches 1 per μm at 7.88 eV, and at 8.00 eV all of them do, a spread of 0.13 eV. The first polarisation lies at 37° from c and the last at 36° from c, 1° apart.", "Up to 15 eV, the mean ε₂, smoothed by 0.1 eV, has a peak of 2.2 at 11.1 eV.", "The remaining notes are on the crystal's structure and ground state.", "Its volume ends 8% smaller than in the measured structure from which it began. The calculation leaves out thermal and zero-point expansion."]}, "run_times": {"this_property": ["HSE06 single point with band energies (36 atoms, 24 k-points, bands at 4 k-points): 27 s on 16 vCPUs (AMD EPYC).", "r²SCAN+rVV10 single point with independent-particle optics (36 atoms, 72 k-points, 36-point k-mesh for the optics, 120 bands, k·p interpolation between the k-points): 18 s on 16 vCPUs (AMD EPYC).", "r²SCAN+rVV10 single point with independent-particle optics (36 atoms, 72 k-points, 1 k-point for the optics, 57 empty bands): 17 s on 16 vCPUs (AMD EPYC).", "Together these used 17 vCPU-minutes."]}}